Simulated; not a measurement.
{"material": "amorphous Zn₇₈Ga₁₅In₇ oxide", "family": "amorphous oxide semiconductors", "design": {"base": "Zn", "second": "Ga", "second_percent": 15, "third": "In", "third_percent": 7, "fourth": null, "fourth_percent": 0}, "nominal_atomic_percent": {"Ga": 7.11, "In": 3.32, "O": 52.61, "Zn": 36.97}, "method": "One cell of this glass, which learned potentials quenched from the melt and DFT then relaxed. One cell's values scatter about the glass's. Springs kept the hot anions from pairing. So fast a quench leaves more disorder than a real glass has, and the composition may really crystallise or unmix. VASP then calculated the cells in r²SCAN+rVV10 at one k-point, without spin. A cell counts as relaxed if no force is over 0.15 eV/Å. A learned potential proposes how the ions follow a strain or a field, and directions in which it slides are pinned. That can leave one cell's modulus a fifth too high. The moduli are Voigt's averages, an upper bound. Neighbours are counted within 1.32 times the cation's usual distance to its three nearest anions, and their means are over the cations. The mean bond length averages each kind of bond's median. The formation energy is from the elements' crystals and molecules, whose runs had their own cutoff and k-meshes, with no correction. The electrons' responses are plain r²SCAN's. ε∞ is from our DFT code, by perturbation theory on a 3×3×3 mesh, with the cells as VASP had relaxed them. The ions' part of κ is VASP's, with Born charges from a finite field at one k-point. The spectrum is VASP's, of independent electrons on a 3×3×3 mesh, with the empty bands raised by HSE06's shift. Tauc's line is fitted where α is 30,000 to 200,000 per cm, and no gap is given where it ends well below the cells' lowest transitions. The index is at 633 nm, from our DFT code's ε∞, with that spectrum's dispersion.", "check_against_measurements": {"summary": "Against measurements on dense films and bulk glasses of oxides and oxynitrides, this method's mean error, and its root-mean-square error in a change, were: density 1% low and 5% (45 cases); Young's modulus 18% low and 21% (29 cases); index 1% high and 3% (34 cases); dielectric constant κ 3% low and 37% (76 cases); Tauc gap 13% low and 23% (31 cases, and 1 with no value). Over amorphous materials of all sorts, they were 1% high and 2% for 50 bond lengths, and 1% high and 13% for 53 coordination numbers. No formation energy or thermal conductivity was compared. Those cases had ε∞ from VASP's finite field at one k-point, so the index and κ with our DFT code's ε∞ haven't been compared with measurements.", "properties": {"density": {"bar": "met", "least_change_taken_as_resolved": "12%"}, "Young's modulus": {"bar": "missed, with an error in a change of 21% (23% among films), against a bar of 11% and 64% for predicting no change", "least_change_taken_as_resolved": "26%"}, "refractive index": {"bar": "missed, with an error in a change of 4.1% among films, against a bar of 3.5% and 19% for predicting no change", "least_change_taken_as_resolved": "7%"}, "dielectric constant κ": {"bar": "missed, with an error in a change of 37% (45% among films), against a bar of 15% and 90% for predicting no change", "least_change_taken_as_resolved": "57%"}, "mean bond length": {"bar": "missed, with an error in a change of 2.7% among films, against a bar of 2% and 22% for predicting no change", "least_change_taken_as_resolved": "4%"}, "mean coordination number": {"bar": "missed, with an error in a change of 13% (15% among films), against a bar of 10% and 69% for predicting no change", "least_change_taken_as_resolved": "17%"}}}, "atoms_in_the_cell": {"Ga": 7, "In": 3, "O": 51, "Zn": 36}, "density_g_per_cm3": 5.478, "youngs_modulus_gpa": 92.769, "mean_coordination": 4.174, "mean_bond_length_angstrom": 1.982, "formation_energy_ev_per_atom": -1.629, "static_dielectric_constant": 11.621, "refractive_index": 2.084, "bulk_modulus_gpa": 91.151, "shear_modulus_gpa": 34.866, "electronic_dielectric_constant": 4.089, "hse06_gap_between_levels_at_gamma_ev": 2.66, "failures": [], "structure_from_the_learned_potential": {"cubic_cell_side_angstrom": 10.699, "positions_angstrom": {"Ga": [[3.687, 4.77, 1.117], [5.218, 0.759, 9.216], [4.817, 10.068, 3.401], [1.376, 4.874, 3.442], [10.432, 2.251, 8.639], [3.159, 9.043, 9.814], [2.73, 7.585, 2.002]], "In": [[0.786, 7.186, 5.484], [0.497, 7.064, 9.47], [8.89, 7.876, 7.2]], "O": [[2.062, 6.659, 3.583], [0.844, 0.874, 8.085], [3.509, 9.033, 0.939], [8.673, 9.815, 6.632], [8.666, 10.192, 3.874], [9.794, 5.59, 10.49], [7.38, 3.61, 9.708], [0.876, 2.932, 9.97], [10.32, 5.153, 2.725], [9.834, 3.709, 7.665], [4.984, 2.062, 7.922], [7.102, 6.99, 7.606], [5.473, 10.329, 5.096], [7.369, 5.028, 2.064], [0.51, 5.142, 5.225], [4.648, 3.801, 2.391], [3.371, 8.868, 3.55], [8.562, 0.118, 0.824], [9.983, 2.525, 1.956], [6.166, 9.371, 2.399], [6.346, 10.164, 8.555], [8.21, 3.871, 4.648], [6.905, 7.717, 10.615], [6.964, 1.96, 2.892], [4.315, 7.848, 9.082], [10.536, 6.689, 7.432], [2.801, 7.502, 6.363], [1.031, 0.083, 0.194], [8.961, 7.786, 1.715], [3.524, 0.154, 9.522], [0.75, 9.246, 5.532], [1.91, 3.19, 4.001], [4.859, 5.067, 7.571], [1.645, 8.836, 8.774], [1.888, 5.672, 8.708], [4.289, 6.501, 1.67], [1.927, 4.633, 1.566], [1.051, 0.288, 2.907], [9.063, 1.155, 9.099], [4.054, 3.972, 10.217], [10.575, 1.653, 5.391], [3.991, 0.871, 2.587], [2.828, 0.271, 5.98], [5.349, 6.234, 4.645], [2.203, 3.341, 7.266], [9.572, 8.576, 9.311], [4.776, 2.666, 5.17], [1.312, 7.472, 0.786], [9.231, 7.262, 4.987], [7.561, 1.57, 6.172], [5.957, 1.379, 0.058]], "Zn": [[10.329, 0.601, 1.422], [6.647, 2.608, 4.748], [5.786, 5.346, 3.035], [3.754, 7.255, 4.702], [9.999, 10.504, 5.331], [6.014, 6.099, 6.381], [0.196, 3.965, 0.889], [5.427, 8.116, 1.089], [3.63, 2.575, 3.614], [8.828, 4.62, 9.135], [4.034, 3.568, 6.688], [2.451, 3.907, 9.204], [7.819, 0.457, 7.794], [1.581, 1.726, 6.385], [8.341, 3.438, 2.587], [0.79, 4.804, 7.138], [0.051, 10.107, 9.237], [7.935, 6.259, 0.769], [9.099, 2.789, 6.015], [8.43, 8.989, 0.18], [2.208, 9.369, 6.979], [2.015, 1.276, 9.7], [5.616, 3.819, 9.029], [4.678, 0.945, 6.271], [10.533, 6.697, 1.644], [9.297, 5.408, 4.439], [0.418, 2.069, 3.544], [7.803, 1.754, 10.434], [8.734, 8.332, 3.492], [2.028, 10.147, 4.332], [5.424, 2.158, 1.667], [2.489, 10.688, 1.56], [7.327, 10.453, 5.283], [7.489, 0.146, 2.413], [3.488, 6.51, 7.965], [6.186, 8.217, 8.829]]}}, "structure_relaxed_by_dft": {"cubic_cell_side_angstrom": 10.665, "positions_angstrom": {"Ga": [[3.673, 4.744, 1.127], [5.212, 0.75, 9.199], [4.806, 10.028, 3.389], [1.351, 4.84, 3.445], [10.396, 2.258, 8.595], [3.143, 9.015, 9.783], [2.731, 7.567, 2.008]], "In": [[0.788, 7.168, 5.45], [0.495, 7.052, 9.443], [8.872, 7.858, 7.167]], "O": [[2.047, 6.63, 3.582], [0.847, 0.881, 8.035], [3.525, 9.005, 0.937], [8.638, 9.789, 6.605], [8.652, 10.184, 3.848], [9.763, 5.58, 10.448], [7.382, 3.606, 9.692], [0.87, 2.927, 9.937], [10.259, 5.126, 2.719], [9.789, 3.714, 7.622], [4.981, 2.064, 7.91], [7.137, 6.888, 7.623], [5.453, 10.27, 5.093], [7.333, 5.008, 2.035], [0.487, 5.123, 5.21], [4.629, 3.782, 2.409], [3.354, 8.83, 3.538], [8.535, 0.109, 0.81], [9.931, 2.505, 1.93], [6.174, 9.302, 2.418], [6.317, 10.112, 8.504], [8.14, 3.889, 4.646], [6.883, 7.678, 10.572], [6.938, 1.957, 2.883], [4.308, 7.825, 9.045], [10.515, 6.667, 7.404], [2.788, 7.473, 6.347], [1.033, 0.078, 0.181], [8.93, 7.771, 1.702], [3.513, 0.158, 9.489], [0.752, 9.22, 5.525], [1.889, 3.157, 4.023], [4.867, 5.048, 7.563], [1.627, 8.81, 8.747], [1.893, 5.663, 8.709], [4.287, 6.471, 1.671], [1.91, 4.592, 1.575], [1.042, 0.28, 2.896], [9.048, 1.133, 9.068], [4.05, 3.912, 10.208], [10.525, 1.663, 5.371], [3.984, 0.866, 2.565], [2.831, 0.275, 5.962], [5.361, 6.228, 4.64], [2.191, 3.346, 7.25], [9.533, 8.544, 9.265], [4.741, 2.655, 5.166], [1.313, 7.452, 0.788], [9.186, 7.264, 4.97], [7.508, 1.569, 6.154], [5.967, 1.35, 0.074]], "Zn": [[10.295, 0.564, 1.421], [6.599, 2.621, 4.728], [5.769, 5.344, 3.023], [3.758, 7.229, 4.7], [9.974, 10.478, 5.31], [6.043, 6.051, 6.362], [0.168, 3.961, 0.871], [5.416, 8.09, 1.073], [3.603, 2.543, 3.61], [8.784, 4.656, 9.055], [4.027, 3.553, 6.69], [2.449, 3.899, 9.183], [7.788, 0.462, 7.771], [1.583, 1.742, 6.335], [8.311, 3.435, 2.577], [0.791, 4.809, 7.124], [0.016, 10.098, 9.182], [7.926, 6.225, 0.744], [9.047, 2.789, 5.986], [8.391, 8.957, 0.161], [2.211, 9.349, 6.965], [2.01, 1.282, 9.652], [5.616, 3.804, 9.022], [4.684, 0.936, 6.267], [10.498, 6.686, 1.662], [9.238, 5.411, 4.432], [0.385, 2.063, 3.518], [7.817, 1.764, 10.426], [8.656, 8.32, 3.469], [2.027, 10.119, 4.32], [5.407, 2.175, 1.646], [2.484, 10.661, 1.541], [7.307, 10.425, 5.247], [7.458, 0.154, 2.391], [3.489, 6.476, 7.938], [6.182, 8.162, 8.783]]}}, "run_times": ["r²SCAN response to a field in our DFT code, 4 runs (97 to 99 atoms): 24 to 31 s each on one H100."]}